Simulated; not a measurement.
{"material": "Immm CsS(010) on Fd-3m Si(111)", "family": "junctions of semiconductors and insulators", "design": {"substrate": "Si", "film": "CsS", "fit": 1}, "method": "One abrupt interface between two stoichiometric slabs in vacuum, at 0 K, with the film strained to the substrate. Indices are on the axes of each space group's standard setting. Each crystal was relaxed beforehand in r²SCAN+rVV10 in VASP. The learned potential PET-MAD ranked its faces and endings, and with D3 chose the arrangement, and but for magnetic metals and some other magnets set the film's thinning and inner displacements and each slab's far face, which DFT holds as they are. r²SCAN+rVV10 in our DFT code (PAW, 480 eV, dipole correction) relaxed up to 6 Å on each side of the interface, and the same atoms of each slab alone, for up to three pairs of endings. The values are those of the pair with the highest work of separation less the cost of its two cuts, which is the potential's less what the bare slabs gain in DFT. A bare slab of diamond, Si, Ge or SiC is then run again, as a single point, from parallel and opposed spins on its atoms that lack a fourth neighbour. If that lowers it by over 0.02 J/m², the joined cell is run from the same start. A cell that spin lowers by over 0.005 J/m², and leaves with a force of over 0.3 eV/Å, is relaxed again with it, and each cell's lowest state counts. That is done for the first pair of endings, and for any other that trails it by less than the first's bare slabs gain plus 0.15 J/m², and their ranking then counts each joined cell's gain too. Band edges are those of the unstrained bulk crystals in HSE06, plus any spin–orbit shift, lined up by the atoms' potentials in each slab's middle, and followed to the interface along any field there. The spin–orbit shifts of CsS are from r²SCAN in VASP.", "check_against_measurements": {"summary": "The valence offsets were compared with published measurements on 103 pairs, whatever face was measured, and the conduction offsets on 40, many of them derived from measured gaps. They were 0.91 and 0.93 eV off (root mean square). Half of the valence offsets were within 0.38 eV, but 19 missed by over 1 eV, and the worst by 3.9 eV. Sorted afterwards, those with a face that is said to be made neutral by a partly filled plane, or with a warning of a field, did no better than predicting no change, and those with a gap of over 6 eV were about 1.2 eV off. The work and the dipole are unchecked. About a fifth of the library was added after this comparison: most of its magnets, ordered alloys and semimetals, every crystal of over 24 atoms, and those with Pr, Nd or a noble gas.", "properties": {"valence offset": {"bar": "missed, with a mean error in a change of 0.92 eV, against a bar of 0.35 and 1.76 for predicting no change", "least_change_taken_as_resolved": "0.95 eV"}, "conduction offset": {"bar": "missed, with a mean error in a change of 0.70 eV, against a bar of 0.35 and 1.42 for predicting no change", "least_change_taken_as_resolved": "0.95 eV"}}}, "known_limit": "Our DFT code often warns that a k-mesh, which is shifted off Γ, lacks the crystal's symmetry. For 107 bulk crystals with that warning, the HSE06 gaps were within 0.1 eV of VASP's. Its effect on the slabs is untested.", "warnings": ["Nothing tests how far the two crystals would react in time, or whether this interface could be grown. Other faces, endings or oxygen contents can give very different values."], "caution": "Some of these results are doubtful; see the notes after them.", "substrate": {"formula": "Si", "space_group": "Fd-3m", "lattice_lengths_A": [5.431, 5.431, 5.431], "face": "(111)", "cells_in_the_ending": 1, "outer_planes_before_relaxing": "Si, Si at 0.8 Å", "hse06_gap_eV": 1.12, "r2scan_rvv10_gap_without_spin_orbit_coupling_eV": 0.72, "spin_orbit_coupling_included": false, "bare_ionisation_energy_eV": 5.17, "bare_electron_affinity_eV": 4.06}, "film": {"formula": "CsS", "space_group": "Immm", "lattice_lengths_A": [5.132, 7.331, 8.886], "face": "(010)", "cells_in_the_ending": 1, "outer_planes_before_relaxing": "S, Cs₂ at 1.1 Å, S at 2.1 Å", "on_the_relaxed_bare_face": "each element's outermost atom lies at a depth of 0.0 Å for S and 1.0 Å for Cs", "note": "The lattice lengths are the unstrained crystal's, and the bare levels the strained film's.", "hse06_gap_eV": 2.7, "r2scan_rvv10_gap_without_spin_orbit_coupling_eV": 1.91, "spin_orbit_coupling_included": true, "bare_ionisation_energy_eV": 4.11, "bare_electron_affinity_eV": 1.4}, "fit": "2 cells of CsS(010) on 7 of Si(111), with [101] along [2-31], in 89.4 Å² and 159 atoms; the film is strained by −1.0% and −1.0% in the plane and +1.0% along its normal", "values": {"valence_offset_eV": -0.99, "conduction_offset_eV": 0.6, "work_of_separation_J_per_m2": 0.71, "shortest_distance_across_A": 2.23, "interface_dipole_eV": -2.06, "alignment": "straddling (type I), with the lower conduction edge in Si and the higher valence edge in Si"}, "standard_errors": {}, "definitions": {"valence_offset_eV": "The film's valence edge less the substrate's.", "conduction_offset_eV": "The film's conduction edge less the substrate's.", "work_of_separation_J_per_m2": "The energy to part the interface into two relaxed slabs, with the film still strained.", "shortest_distance_across_A": "The shortest distance between an atom of the substrate and one of the film.", "interface_dipole_eV": "How far joining raises the film's levels against the substrate's, from where a common vacuum level puts them."}, "search": ["the learned potential PET-MAD, with D3's dispersion, relaxed 32 placings, and has a work of separation of 0.74 J/m² for this one", "Si ends, before relaxing and in one cell of its face, in Si, Si at 0.8 Å", "CsS ends, before relaxing and in one cell of its face, in S, Cs₂ at 1.1 Å, S at 2.1 Å", "the far face of Si, away from the interface, is capped with hydrogen, which the count of atoms includes"], "other_endings": [], "bonding": "shortest distance across 2.23 Å (S–Si, the film's atom first); contacts within 1.17 times their covalent radii and 0.7 Å of both atoms' shortest: S–Si 2.2 per nm² at 2.23–2.30 Å, Cs–Si 8.9 per nm² at 3.43–4.15 Å", "structure": {"cell_A": [[-1.92, 9.977, 0.0], [-7.681, -6.652, 0.0], [0.0, 0.0, 57.6]], "symbols": "Si Si Si Si Si Si Si Si Si Si Si Si Si Si Si Si H Si Si Si Si Si Si Si Si Si Si Si Si Si Si Si Si H Si Si Si Si Si Si Si Si Si Si Si Si Si Si Si Si H Si Si Si Si Si Si Si Si Si Si Si Si Si Si Si Si H Si Si Si Si Si Si Si Si Si Si Si Si Si Si Si Si H Si Si Si Si Si Si Si Si Si Si Si Si Si Si Si Si H Si Si Si Si Si Si Si Si Si Si Si Si Si Si Si Si H S Cs Cs S S Cs Cs S S Cs Cs S S Cs Cs S S Cs Cs S S Cs Cs S S Cs Cs S S Cs Cs S S Cs Cs S S Cs Cs S", "substrate_atoms": 119, "positions_from_the_learned_potential_A": [[-5.75, -3.32, 8.78], [-3.83, -2.21, 9.54], [-3.83, -2.21, 11.89], [-5.75, -1.11, 12.67], [-5.76, -1.11, 15.02], [-5.76, -3.33, 15.8], [-5.76, -3.33, 18.15], [-3.84, -2.22, 18.93], [-3.84, -2.22, 21.29], [-5.76, -1.11, 22.07], [-5.76, -1.11, 24.42], [-5.76, -3.33, 25.21], [-5.74, -3.33, 27.56], [-3.84, -2.24, 28.42], [-3.84, -2.14, 30.82], [-5.76, -1.01, 31.65], [-5.75, -3.32, 7.29], [-7.67, 0.0, 8.78], [-5.75, 1.11, 9.54], [-5.75, 1.11, 11.89], [-7.67, 2.22, 12.67], [-7.68, 2.22, 15.02], [-7.68, 0.0, 15.8], [-7.68, 0.0, 18.15], [-5.76, 1.11, 18.93], [-5.76, 1.11, 21.29], [-7.68, 2.22, 22.07], [-7.68, 2.22, 24.42], [-7.68, 0.0, 25.21], [-7.71, -0.0, 27.55], [-5.78, 1.1, 28.29], [-5.84, 1.09, 30.63], [-7.66, 2.15, 31.66], [-7.67, 0.01, 7.29], [-3.83, 0.0, 8.78], [-1.91, 1.11, 9.54], [-1.91, 1.11, 11.89], [-3.83, 2.22, 12.67], [-3.84, 2.22, 15.02], [-3.84, 0.0, 15.8], [-3.84, 0.0, 18.15], [-1.92, 1.11, 18.93], [-1.92, 1.11, 21.29], [-3.84, 2.22, 22.07], [-3.84, 2.22, 24.42], [-3.84, 0.0, 25.21], [-3.85, -0.03, 27.57], [-1.92, 1.08, 28.35], [-1.91, 0.99, 30.72], [-3.85, 2.19, 30.96], [-3.83, 0.01, 7.29], [-5.75, 3.33, 8.78], [-3.83, 4.44, 9.54], [-3.83, 4.44, 11.89], [-5.75, 5.55, 12.67], [-5.76, 5.54, 15.02], [-5.76, 3.33, 15.8], [-5.76, 3.33, 18.15], [-3.84, 4.43, 18.93], [-3.84, 4.43, 21.29], [-5.76, 5.54, 22.07], [-5.76, 5.54, 24.42], [-5.76, 3.33, 25.21], [-5.8, 3.33, 27.56], [-3.86, 4.44, 28.28], [-3.85, 4.45, 30.63], [-5.77, 5.52, 31.49], [-5.75, 3.33, 7.29], [-9.59, 3.33, 8.78], [-7.67, 4.44, 9.54], [-7.67, 4.44, 11.89], [-7.67, -4.43, 12.67], [-7.68, -4.43, 15.02], [-7.68, -6.65, 15.8], [-7.68, -6.65, 18.15], [-7.68, 4.43, 18.93], [-7.68, 4.43, 21.29], [-7.68, -4.43, 22.07], [-7.68, -4.43, 24.42], [0.0, 0.0, 25.21], [-9.59, 3.32, 27.56], [-7.71, 4.45, 28.4], [-7.72, 4.37, 30.8], [-7.76, -4.35, 31.45], [-9.59, 3.33, 7.29], [-1.91, 3.33, 8.78], [-7.67, -2.21, 9.54], [-7.67, -2.21, 11.89], [-1.91, 5.55, 12.67], [-1.92, 5.54, 15.02], [-1.92, 3.33, 15.8], [-1.92, 3.33, 18.15], [-7.68, -2.22, 18.93], [-7.68, -2.22, 21.29], [-1.92, 5.54, 22.07], [-1.92, 5.54, 24.42], [-1.92, 3.33, 25.21], [-1.93, 3.3, 27.56], [-7.68, -2.23, 28.29], [-7.57, -2.13, 30.64], [-1.9, 5.6, 30.98], [-1.91, 3.33, 7.29], [-3.83, 6.66, 8.78], [-1.91, 7.76, 9.54], [-1.91, 7.76, 11.89], [-1.91, -1.11, 12.67], [-1.92, -1.11, 15.02], [-3.84, 6.65, 15.8], [-3.84, 6.65, 18.15], [-1.92, 7.76, 18.93], [-1.92, 7.76, 21.29], [-1.92, -1.11, 22.07], [-1.92, -1.11, 24.42], [-3.84, 6.65, 25.21], [-3.85, 6.67, 27.55], [-1.94, 7.76, 28.35], [-1.96, 7.9, 30.73], [-1.93, -1.12, 31.81], [-3.83, 6.66, 7.29], [-8.13, -3.35, 50.31], [-2.19, 6.03, 49.36], [-3.51, 2.22, 49.38], [-8.14, -3.36, 48.19], [-9.1, 1.64, 46.75], [-1.21, 1.12, 45.65], [-7.38, -1.17, 45.64], [-9.1, 1.64, 44.63], [-8.14, -3.35, 43.04], [-2.17, 6.11, 41.98], [-3.55, 2.15, 41.98], [-8.14, -3.35, 40.93], [-4.3, -0.02, 39.33], [-1.23, 1.11, 38.31], [-7.4, -1.22, 38.3], [-4.32, 0.0, 37.22], [-0.62, 3.04, 35.5], [-1.47, 6.39, 34.37], [-3.9, 1.96, 34.38], [-8.3, -3.25, 33.4], [-5.25, 4.97, 50.31], [-5.07, -2.28, 49.36], [-8.31, 3.89, 49.38], [-5.26, 4.95, 48.19], [-4.3, -0.03, 46.75], [-6.01, 2.78, 45.65], [-4.5, 7.15, 45.64], [-4.3, -0.02, 44.63], [-5.26, 4.97, 43.04], [-5.05, -2.2, 41.98], [-8.35, 3.81, 41.98], [-5.26, 4.97, 40.93], [-9.1, 1.64, 39.33], [-5.98, 2.85, 38.2], [-4.49, 7.13, 38.21], [-9.07, 1.6, 37.23], [-4.69, 5.26, 35.09], [-5.09, -2.29, 34.79], [-9.15, 3.48, 34.46], [-6.01, 4.75, 33.56]], "relaxed_positions_A": [[-5.75, -3.32, 8.78], [-3.83, -2.21, 9.54], [-3.83, -2.21, 11.89], [-5.75, -1.11, 12.67], [-5.76, -1.11, 15.02], [-5.76, -3.33, 15.8], [-5.76, -3.33, 18.15], [-3.84, -2.22, 18.93], [-3.84, -2.22, 21.29], [-5.76, -1.11, 22.07], [-5.76, -1.11, 24.42], [-5.76, -3.33, 25.21], [-5.73, -3.34, 27.56], [-3.83, -2.24, 28.43], [-3.85, -2.13, 30.82], [-5.75, -1.02, 31.69], [-5.75, -3.32, 7.29], [-7.67, 0.0, 8.78], [-5.75, 1.11, 9.54], [-5.75, 1.11, 11.89], [-7.67, 2.22, 12.67], [-7.68, 2.22, 15.02], [-7.68, 0.0, 15.8], [-7.68, 0.0, 18.15], [-5.76, 1.11, 18.93], [-5.76, 1.11, 21.29], [-7.68, 2.22, 22.07], [-7.68, 2.22, 24.42], [-7.68, 0.0, 25.21], [-7.69, 0.0, 27.56], [-5.76, 1.11, 28.32], [-5.86, 1.08, 30.67], [-7.67, 2.18, 31.68], [-7.67, 0.01, 7.29], [-3.83, 0.0, 8.78], [-1.91, 1.11, 9.54], [-1.91, 1.11, 11.89], [-3.83, 2.22, 12.67], [-3.84, 2.22, 15.02], [-3.84, 0.0, 15.8], [-3.84, 0.0, 18.15], [-1.92, 1.11, 18.93], [-1.92, 1.11, 21.29], [-3.84, 2.22, 22.07], [-3.84, 2.22, 24.42], [-3.84, 0.0, 25.21], [-3.84, -0.03, 27.58], [-1.91, 1.08, 28.35], [-1.9, 0.98, 30.73], [-3.85, 2.19, 30.86], [-3.83, 0.01, 7.29], [-5.75, 3.33, 8.78], [-3.83, 4.44, 9.54], [-3.83, 4.44, 11.89], [-5.75, 5.55, 12.67], [-5.76, 5.54, 15.02], [-5.76, 3.33, 15.8], [-5.76, 3.33, 18.15], [-3.84, 4.43, 18.93], [-3.84, 4.43, 21.29], [-5.76, 5.54, 22.07], [-5.76, 5.54, 24.42], [-5.76, 3.33, 25.21], [-5.79, 3.33, 27.56], [-3.85, 4.44, 28.28], [-3.85, 4.47, 30.66], [-5.76, 5.55, 31.5], [-5.75, 3.33, 7.29], [-9.59, 3.33, 8.78], [-7.67, 4.44, 9.54], [-7.67, 4.44, 11.89], [-7.67, -4.43, 12.67], [-7.68, -4.43, 15.02], [-7.68, -6.65, 15.8], [-7.68, -6.65, 18.15], [-7.68, 4.43, 18.93], [-7.68, 4.43, 21.29], [-7.68, -4.43, 22.07], [-7.68, -4.43, 24.42], [0.0, 0.0, 25.21], [-9.59, 3.31, 27.56], [-7.7, 4.44, 28.4], [-7.71, 4.38, 30.8], [-7.75, -4.35, 31.41], [-9.59, 3.33, 7.29], [-1.91, 3.33, 8.78], [-7.67, -2.21, 9.54], [-7.67, -2.21, 11.89], [-1.91, 5.55, 12.67], [-1.92, 5.54, 15.02], [-1.92, 3.33, 15.8], [-1.92, 3.33, 18.15], [-7.68, -2.22, 18.93], [-7.68, -2.22, 21.29], [-1.92, 5.54, 22.07], [-1.92, 5.54, 24.42], [-1.92, 3.33, 25.21], [-1.92, 3.3, 27.56], [-7.66, -2.23, 28.28], [-7.55, -2.12, 30.63], [-1.89, 5.63, 30.88], [-1.91, 3.33, 7.29], [-3.83, 6.66, 8.78], [-1.91, 7.76, 9.54], [-1.91, 7.76, 11.89], [-1.91, -1.11, 12.67], [-1.92, -1.11, 15.02], [-3.84, 6.65, 15.8], [-3.84, 6.65, 18.15], [-1.92, 7.76, 18.93], [-1.92, 7.76, 21.29], [-1.92, -1.11, 22.07], [-1.92, -1.11, 24.42], [-3.84, 6.65, 25.21], [-3.85, 6.67, 27.55], [-1.93, 7.74, 28.37], [-1.96, 7.93, 30.75], [-1.95, -1.13, 31.83], [-3.83, 6.66, 7.29], [-8.12, -3.34, 50.28], [-2.18, 6.04, 49.34], [-3.5, 2.23, 49.35], [-8.12, -3.35, 48.16], [-9.08, 1.65, 46.72], [-1.19, 1.12, 45.62], [-7.36, -1.16, 45.62], [-9.08, 1.65, 44.61], [-8.12, -3.34, 43.01], [-2.16, 6.12, 41.96], [-3.53, 2.16, 41.96], [-8.12, -3.34, 40.9], [-4.28, -0.01, 39.31], [-1.22, 1.13, 38.26], [-7.39, -1.19, 38.23], [-4.3, 0.03, 37.2], [-0.66, 3.08, 35.46], [-1.56, 6.42, 34.28], [-3.87, 1.97, 34.29], [-8.31, -3.23, 33.35], [-5.24, 4.98, 50.28], [-5.06, -2.27, 49.34], [-8.3, 3.9, 49.35], [-5.24, 4.96, 48.16], [-4.28, -0.02, 46.72], [-6.0, 2.79, 45.62], [-4.48, 7.16, 45.62], [-4.28, -0.01, 44.61], [-5.24, 4.97, 43.01], [-5.04, -2.19, 41.96], [-8.33, 3.82, 41.96], [-5.24, 4.98, 40.9], [-9.08, 1.65, 39.31], [-5.97, 2.88, 38.12], [-4.48, 7.14, 38.15], [-9.06, 1.62, 37.21], [-4.71, 5.25, 35.13], [-5.14, -2.31, 34.82], [-9.21, 3.51, 34.46], [-6.03, 4.75, 33.56]], "largest_force_eV_per_A": 0.144}, "spins_of_the_dangling_bonds": ["from a start with opposed spins, and in our DFT code's spheres, the 7 atoms with dangling bonds on Si's joining face keep 0.23 µB, of both signs, when it's bare, and 0.00 to 0.15 µB in the joined cell", "spin on the dangling bonds of its joining face lowers Si's bare slab by 0.21 J/m², once it's relaxed again", "starting the dangling bonds with spin lowers the joined cell by 0.02 J/m²"], "notes_on_the_results": {"warnings": ["Alone, the slab of Si isn't fully reconstructed, and only its spins keep states out of the depths of its gap. Its bare levels, the dipole and the work may therefore be far from a real surface's, and so may the line-up where the crystals hardly bond.", "The calculated cell of CsS differs in shape from its measured one by over 5%, so the fit and the strains may not be the real crystal's.", "The dangling bonds' spins were started only in the collinear ways that the method names, on structures that were found without them. r²SCAN often favours magnetism too much, and the real face may have none."]}, "run_times": ["structure search with the learned potential PET-MAD and D3 (159 atoms): 273 s on 16 vCPUs (Intel Xeon).", "r²SCAN+rVV10 potentials and edges of a bulk crystal in our DFT code, 2 runs (2 to 4 atoms): 5 s each on 16 vCPUs (AMD EPYC, Intel Xeon).", "HSE06 band edges of a bulk crystal in our DFT code, 2 runs (2 to 4 atoms): 6 to 7 s each on 16 vCPUs (AMD EPYC, Intel Xeon).", "r²SCAN+rVV10 relaxation of a slab in our DFT code, 3 runs (40 to 159 atoms): 43 to 244 s each on 16 vCPUs (AMD EPYC).", "r²SCAN+rVV10 single point of a slab in our DFT code, 3 runs (40 to 159 atoms): 45 to 271 s each on 16 vCPUs (AMD EPYC).", "r²SCAN+rVV10 single point of a slab, from further starts of its spins, in our DFT code, 4 runs (119 to 159 atoms): 150 to 430 s each on 60 vCPUs (Intel Xeon).", "r²SCAN+rVV10 relaxation of a slab, from further starts of its spins, in our DFT code (119 atoms): 524 s on 16 vCPUs (Intel Xeon).", "HSE06 band edges of Si, at listed points and over the zone, in our DFT code (2 atoms): 7 s on 16 vCPUs (AMD EPYC).", "HSE06 band edges of CsS, at listed points and over the zone, in our DFT code (4 atoms): 16 s on 16 vCPUs (AMD EPYC)."]}